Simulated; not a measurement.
{"formula": "Sr2NiHfS5", "space_group": "Cmc2_1", "property": "orbital make-up of the electronic states", "method": {"name": "r²SCAN, with Löwdin's projections of the states", "program": "our DFT code", "known_error": "In our tests on 61 crystals, our DFT code and VASP agreed within 0.05 eV on a centre and 1 point on a share nine times in ten, but another choice of orbitals often changes a share by 10 to 60% of itself, and typically moves a centre by 0.1 eV, or by 0.3 for an early metal's d and 0.7 for a metal's p."}, "notes": ["Our DFT code projects the states on free atoms' orbitals, made orthogonal by Löwdin's method, and our own script averages over energy, so counts and shares are approximate.", "A shell's centre is the mean energy of the middle 80% of its filled states, over all its element's atoms, and its marks are the means around their 10% and 90% points. Its count includes its share of the bonds, so a formally empty shell has one too.", "Energies are from the valence-band top, and states are counted down to −12 eV, or −17 for Hf 5d and S 3p. A shell may have gaps between its marks, so its centre is a mean and needn't be a level. Weight in a distant band can pull a mark far out, and the centre too.", "The shares of the highest filled and the lowest empty state are means over any states that are degenerate with them. Those within 0.3 eV can differ, since a flatter band nearby can outweigh that state.", "The rest of the states lies in shells that aren't named, such as most elements' outer s, or in no orbital, as between the atoms. Most metals' empty p shells aren't projected on, so their neighbours' counts and shares take in part of that weight.", "The empty d shell of Sr is projected on for the shares, and not for the counts.", "The d shell of Sr is wide enough to take in part of the neighbours' states, so its weight in the filled states can be too high.", "These states are calculated without spin–orbit coupling, which would split Hf 5d.", "The remaining notes are on the crystal's structure and ground state.", "r²SCAN's large moments can open a gap in a chalcogenide or pnictide of Fe, Co or Ni that is really a metal, as FeSe is, though a real gap may also be over twice as wide.", "r²SCAN can choose the wrong magnetic order, or give one to a crystal that really has none."], "structure": {"cell": {"a": 3.927, "b": 16.965, "c": 12.14}, "sites": [["Sr", "4a", 0, 0.1196, 0], ["Sr", "4a", 0, 0.1135, 0.3606], ["Ni", "4a", 0, 0.437, 0.1149], ["Hf", "4a", 0, 0.2007, 0.6956], ["S", "4a", 0, 0.0498, 0.7004], ["S", "4a", 0, 0.295, 0.3355], ["S", "4a", 0, 0.3076, 0.0526], ["S", "4a", 0, 0.3469, 0.6821], ["S", "4a", 0, 0.4974, 0.95]], "relaxed_in": "r²SCAN", "starting_structure": "a calculated one from the Alexandria database"}, "values": {"filled_shells": {"Ni 3d": {"electrons_per_atom": 8.4, "centre_eV": -3.0, "lower_mark_eV": -4.9, "upper_mark_eV": -1.2}, "Hf 5d": {"electrons_per_atom": 2.6, "centre_eV": null, "lower_mark_eV": null, "upper_mark_eV": -2.3}, "S 3p": {"electrons_per_atom": 5.0, "centre_eV": -3.1, "lower_mark_eV": -5.0, "upper_mark_eV": -1.4}}, "shares_within_0.3_eV_of_the_valence_band_top_percent": {"S 3p": 51, "Ni 3d": 39, "Hf 5d": 4, "Sr 4d": 3, "the rest": 3}, "shares_within_0.3_eV_of_the_conduction_band_bottom_percent": {"Ni 3d": 55, "S 3p": 25, "Hf 5d": 11, "Sr 4d": 4, "the rest": 6}, "shares_of_the_highest_filled_state_percent": {"S 3p": 58, "Ni 3d": 36, "Hf 5d": 3, "Sr 4d": 2, "the rest": 2}, "shares_of_the_lowest_empty_state_percent": {"Hf 5d": 59, "Sr 4d": 16, "S 3p": 8, "Ni 3d": 5, "the rest": 11}}, "ground_state": {"method": "r²SCAN", "program": "our DFT code", "energy_above_hull_meV_per_atom": 52, "magnetic_order": "antiferromagnetic"}, "notes_on_the_results": {"notes": ["Part of Hf 5d lies far down, among the s bands, which pull its lower mark down to −12.2 eV, and can pull its centre too, which comes out at −4.66 eV, so neither is given as a value."]}, "run_times": {"this_property": ["Our DFT code, r²SCAN single point with density of states, 2 runs (36 atoms, 48 k-points, 280-point k-mesh for the density of states, spin-polarised): 11 to 13 min each on 16 vCPUs (AMD EPYC).", "Of these, the runs added for the analysis of the shells (methods run: r²SCAN) used 3.0 vCPU-hours.", "Of these, the runs added for the analysis of the band edges (methods run: r²SCAN) used 3.4 vCPU-hours.", "A calculation may also rest on runs that weren't added for it."]}}